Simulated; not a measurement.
{"formula": "CsCaCrF6", "space_group": "Imma", "property": "band gap", "method": {"name": "HSE06, without phonons or spin–orbit coupling", "program": "dft", "known_error": "In our tests on 44 magnetic insulators of 3d metals, HSE06 missed the measured gap, mostly an edge of absorption, by 0.7 eV on average, and was usually too wide."}, "notes": ["Excitations within a partly filled d shell can absorb light far below this gap.", "Coordinates of k are in the reciprocal axes of the conventional cell.", "The remaining notes are on the crystal's structure and ground state.", "r²SCAN+U can choose the wrong magnetic order, or give one to a crystal that really has none."], "structure": {"cell": {"a": 7.591, "b": 7.841, "c": 10.49}, "sites": [["Cs", "4e", 0, 0.25, 0.6066], ["Ca", "4a", 0, 0, 0], ["Cr", "4c", 0.25, 0.25, 0.25], ["F", "4e", 0, 0.25, 0.2712], ["F", "4e", 0, 0.25, 0.9018], ["F", "16j", 0.2329, 0.0789, 0.1223]], "relaxed_in": "r²SCAN+U (U = 1 eV on Cr)", "starting_structure": "a calculated one from the Alexandria database"}, "values": {"band_gap_eV": 5.41, "gap_type": "direct", "valence_top_at": "Γ", "conduction_bottom_at": "Γ", "least_direct_gap_eV": 5.41, "sizes_of_the_largest_moments_within_atomic_spheres_μB": {"Cr": 2.42}}, "ground_state": {"method": "r²SCAN+U", "program": "dft", "energy_above_hull_meV_per_atom": 14, "band_gap_eV": 3.59, "magnetic_order": "antiferromagnetic"}, "notes_on_the_results": {"notes": ["The valence bands are as high at the zone-boundary point k = (0.5, 0, 0.5), to within 0.01 eV."]}, "run_times": {"this_property": ["HSE06 single point with band energies (18 atoms, 16 k-points, bands at 2 k-points, spin-polarised): 34 s on 16 vCPUs (Intel Xeon)."]}}